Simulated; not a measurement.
{"formula": "YBiO2Se", "space_group": "P2_1/m", "property": "refractive index and optical absorption", "method": {"name": "r²SCAN by independent particles, moved to HSE06's gap, without excitons, local fields, phonons or spin–orbit coupling", "program": "dft", "known_error": "In our tests on 54 crystals with direct gaps over 1.2 eV, it missed the refractive index measured below the gap by 3% on average, while Abbe numbers were about a quarter too high, and absorption near the edge was often only half the measured."}, "notes": ["If p, d or f levels of Bi form a band edge, spin–orbit coupling mixes them, which can brighten a weak or forbidden transition, though not one that parity forbids, and can shrink the spread between polarisations.", "The onsets share the error of HSE06's gap. In our tests on 56 compounds of Tl, Pb or Bi, HSE06 without spin–orbit coupling missed the measured gap by 0.5 eV on average, and was usually too wide.", "Coordinates of k are in the reciprocal axes of the conventional cell.", "The remaining notes are on the crystal's structure and ground state.", "Without spin–orbit coupling, the gap in r²SCAN of a compound of Pb, Bi or Po can be far wider than the real one, as it is in PbTe and Bi₂Te₃.", "With spin–orbit coupling a gap in r²SCAN is usually too narrow, so it needn't be nearer the real one than the gap without."], "caution": "Some of these results are doubtful; see the notes after them.", "structure": {"cell": {"a": 6.527, "b": 3.996, "c": 7.701, "beta": 105.68}, "sites": [["Y", "2e", 0.184, 0.25, 0.4258], ["Bi", "2e", 0.1883, 0.25, 0.9098], ["O", "2e", 0.9809, 0.25, 0.6267], ["O", "2e", 0.9965, 0.25, 0.1214], ["Se", "2e", 0.5572, 0.25, 0.2901]], "relaxed_in": "r²SCAN", "starting_structure": "a calculated one from the Alexandria database"}, "values": {"refractive_index_at_long_wavelengths": 2.53, "electronic_permittivity": 6.4, "refractive_index_at_589_nm": 2.7, "refractive_index_at_589_nm_by_polarisation": {"along b": 2.63, "nearly perpendicular to the bc plane": 2.65, "at 8° from c": 2.81}, "birefringence_at_long_wavelengths": 0.14, "birefringence_at_589_nm": 0.177, "abbe_number": 12, "onset_of_direct_absorption_at_1_per_μm_eV": 3.41, "onset_above_band_gap_eV": 0.54, "onset_of_direct_absorption_at_10_per_μm_eV": 3.63, "direct_absorption_at_589_nm_per_μm": 0, "efficiency_of_an_ideal_solar_cell_0.5_μm_thick_by_direct_absorption_percent": 1.5}, "ground_state": {"method": "r²SCAN", "program": "dft", "energy_above_hull_meV_per_atom": 82, "magnetic_order": "none"}, "notes_on_the_results": {"notes": ["Every transition is moved up by 0.47 eV, which makes the least direct gap 3.32 eV, as in HSE06. The band gap in HSE06 is 2.87 eV, and without phonons nothing is absorbed between the two.", "The transition across r²SCAN's least direct gap, at a point near k = (0.21, 0.33, 0.23), is weak: its Kane energy 2|p|²/m is 0.27 eV, as a mean over polarisations. The first transition at that point whose mean Kane energy is 1 eV or more lies 0.67 eV higher.", "Some polarisation reaches 1 per μm at 3.36 eV, and at 3.47 eV all of them do, a spread of 0.11 eV. The first polarisation lies at 25° from a and the last at 44° from c, 87° apart.", "Up to 10 eV, the mean ε₂, smoothed by 0.1 eV, has a peak of 10 at 4.7 eV.", "Sunlight (AM1.5G) offers 2.6 mA/cm² above the band gap of 2.87 eV, of which a film 500 nm thick on a mirror, with no reflection at its front, absorbs 0.6 by direct transitions. With only the radiative loss of a perfect absorber with that gap, a film's efficiency would be 1.5%. With so indirect a gap a real film also absorbs with a phonon's help, as silicon does, and could be far more efficient.", "Spin–orbit coupling, which is left out, narrows the least direct gap by 0.56 eV, and may move the onsets by as much. A solar cell's efficiency could be far from this one."]}, "run_times": {"this_property": ["HSE06 single point with band energies (10 atoms, 50 k-points, bands at 9 k-points): 19 s on 16 vCPUs (AMD EPYC).", "r²SCAN single point with independent-particle optics (10 atoms, 96 k-points, 48-point k-mesh for the optics, 103 bands, k·p interpolation between the k-points): 53 s on 4 vCPUs (AMD EPYC).", "r²SCAN single point with independent-particle optics (10 atoms, 96 k-points, 1 k-point for the optics, 29 empty bands): 15 s on 4 vCPUs (AMD EPYC).", "Together these used 9.6 vCPU-minutes."]}}